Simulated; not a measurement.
{"formula": "KSrPtO3", "space_group": "C2/m", "property": "plasma frequency and Fermi velocity", "method": {"name": "r²SCAN", "program": "The DFT code and BoltzTraP2 26.3.1", "known_error": "In our tests on 28 metals, its plasma frequencies missed the measured ones by 13% in the median and were mostly too high, most of all in the magnets Fe and FeSn, at 1.7 and 2.6 times the measured."}, "notes": ["BoltzTraP2 interpolated the bands from 9741 irreducible k-points. The sums over the Fermi surface are at 300 K, without spin–orbit coupling. The plasma frequency is Drude's, unscreened. All electrons are taken to have one mean free path λ, which isn't calculated. Correlations that make electrons heavier are left out.", "These are the figures of the magnetic order that is given, and can change much with that order.", "The remaining notes are on the crystal's structure and ground state.", "Without a U, r²SCAN can turn an insulating oxide or halide with moments into a metal.", "The magnetic orders were compared without spin–orbit coupling, which is strong on Pt, and can change which is lowest.", "r²SCAN can give a metal moments that are too large, or that the real one lacks, and can choose the wrong order."], "caution": "Some of these results are doubtful; see the notes after them.", "values": {"plasma_frequency_eV": 1.76, "rms_fermi_velocity_1e5_m_per_s": 2.33, "resistivity_times_mean_free_path_1e-16_ohm_m2": 55.5, "lowest_plasma_frequency_eV": 0.05, "highest_plasma_frequency_eV": 3.04, "resistivity_times_mean_free_path_along_best_axis_1e-16_ohm_m2": 19.5, "resistivity_times_mean_free_path_along_worst_axis_1e-16_ohm_m2": null}, "structure": {"cell": {"a": 13.623, "b": 3.878, "c": 7.603, "beta": 105.79}, "sites": [["K", "4i", 0.1476, 0, 0.0687], ["Sr", "4i", 0.1566, 0, 0.5839], ["Pt", "4i", 0.496, 0, 0.7266], ["O", "4i", 0.0045, 0, 0.2861], ["O", "4i", 0.3429, 0, 0.6441], ["O", "4i", 0.3525, 0, 0.2015]], "relaxed_in": "r²SCAN", "starting_structure": "a calculated one from the Alexandria database"}, "ground_state": {"method": "r²SCAN", "program": "dft", "energy_above_hull_meV_per_atom": 60, "magnetic_order": "antiferromagnetic", "kind_of_order_is_decided_in_this_method": false}, "notes_on_the_results": {"notes": ["The plasma frequency is 3.04 eV along b, 0.22 along a and 0.05 normal to the ab plane, with a root mean square of 1.76. On their own k-mesh, these sums have 0.35 states per eV and atom at the Fermi level.", "The resistivity times λ is 19.5 × 10⁻¹⁶ Ω m² along b, 411 at 2° from a and 5000 at 2° from the normal to the ab plane, with a harmonic mean of 55.5. A product of over 999 isn't given as a value, since it is only rough, and the k-mesh's noise can make it far too low.", "These figures aren't quite converged: between the two densest k-meshes that were used, the lowest, the middle and the highest plasma frequency differ by 0.05, 0.00 and 0.05 eV, and their root mean square by 1%.", "A plasma frequency under 0.2 eV may be mostly the k-mesh's noise.", "Its free electrons move almost only along one direction. Such a metal often opens a gap by a Peierls distortion, which needs a larger cell or less symmetry than the relaxation allows.", "The remaining notes are on the crystal's structure and ground state.", "The magnetic order is undecided, since the lowest states are too close to rank with confidence.", "Spin–orbit coupling takes the ground state's largest spin moment from 0.38 to 0.23 μB."]}, "run_times": {"this_property": ["r²SCAN single point with band energies, 41 runs (24 atoms, 300 k-points, spin-polarised): from 61 s (bands at 62 k-points) to 4.5 min (bands at 320 k-points) on 16 vCPUs (Intel Xeon), summing to 1.7 h.", "BoltzTraP2, band interpolation and Boltzmann transport, 4 runs (24 atoms, 20 bands): from 4 s (62 irreducible k-points) to 10 s (1,159 irreducible k-points) on 4 vCPUs (AMD EPYC), summing to 24 s.", "BoltzTraP2, band interpolation and Boltzmann transport, 2 runs (24 atoms, 20 bands): 37 s (3,542 irreducible k-points) and 4.4 min (9,741 irreducible k-points) on 32 vCPUs (AMD EPYC).", "Together these used 30 vCPU-hours."]}}